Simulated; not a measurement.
{"film": "organosilicate glass (SiCOH) with one methyl group to three Si", "guest": "Os", "method": "Plane-wave PAW DFT in our DFT code, at Γ, in fixed periodic cells with one added atom of the guest. Many starts were proposed by a learned potential, and r²SCAN found every structure here, with a cutoff of 330 eV, coarse grids and a held total spin. Energies are single points at those structures, with a free spin and the program's search for lower electronic states, in r²SCAN, r²SCAN+rVV10 and PBEsol at 570 eV, and in HSE06 and DD-PBE0 at 510 eV. (The cutoffs are smooth, and the program's warnings quote their upper ends, 10% higher.) Another method may prefer another site, spin or path than r²SCAN's. DD-PBE0 is PBE0 with 1/ε∞ of exact exchange, here 0.48. A full shell with a wide gap was tested for a magnetic state only in r²SCAN. There is no spin–orbit coupling, and no thermal or zero-point term. A cell's highest filled and lowest empty Kohn–Sham levels are given where they lie at the guest, shifted for its images, which can put them outside the gap.", "cells": "The film is modelled by 5 periodic cells, with no surface, which were chosen from 12 for a low energy and a wide gap. Each was built from chosen groups, with no dangling bond, by Wooten, Winer and Weaire's bond switching on our own rough springs, at a chosen 1.72 g/cm³, so its chemistry is assumed, and a deposited film has more defects. The learned potential PET-MAD-S 1.6 then relaxed each, with or without a brief anneal, and kept whichever of 60 or more local disturbances lowered it, and r²SCAN+rVV10 relaxed it to zero stress. This record uses 3 of them.", "check_against_measurements": "We found no measured energy of solution or charge level to check these against. Ten ions' bonds in silica, two silicate glasses and As₂Se₃ were a mean of 3.7% from those in X-ray absorption, and mostly too long, which missed our mark of 3%. The measured ions have compensating charges nearby, which these lack, and six are in a glass of another composition.", "known_errors": "Cells scatter by a median 0.14 eV, and in 10 trials another seed's first search moved the stablest energy by a mean of 0.15 eV (each about 6% of a typical one), and at worst by 0.65 eV. In cells four times as large, 9 energies at charge +1 moved by a mean of 0.02 eV (about 1%), 16 at +2 by 0.10 eV (2%), and 10 at higher charges by 0.25 eV (5%), and at worst by 0.53 eV. About a tenth of charged sites have a potential that is centred away from the guest, and can be further off. VASP's r²SCAN, at the same structures, differed from 21 energies of solution by a mean of 0.04 eV (1.5%). A search twice as hard found a site over 0.1 eV lower for 16 of 81 charges, and ended that much higher for 3. Real films have rarer and deeper sites, and other defects, than a few small cells do, and their density may differ.", "film_alone": {"atoms_in_a_cell": {"Si": 30, "C": 10, "O": 55, "H": 30}, "density_g_per_cm3": 1.79, "r²SCAN_permittivity_at_Γ_as_a_median_of_three_cells": {"static": 3.27, "optical": 2.07}, "gap_at_Γ_eV": {"r²SCAN": 6.36, "r²SCAN+rVV10": 6.22, "PBEsol": 5.68, "HSE06": 7.25, "DD-PBE0": 10.12}}, "definitions": "An energy of solution is that of moving one atom from its own crystal (hcp Os, relaxed in each semilocal method on a dense mesh), or from the vacuum, to the lowest site found in a cell. Any electrons go to or from the middle of that method's gap. A real contact sets another Fermi level, and each eV higher adds the charge × 1 eV, so a negative energy needn't mean that the metal dissolves. A charge is the whole cell's, and needn't be the guest's oxidation state. Its images are corrected by Kumagai and Oba's scheme. Charges from −1 to +2 were tried. A learned potential relaxed over 100 starts in a cell, in its voids and its bonds, and at each charge r²SCAN relaxed the lowest few and some others. The guest replaces no atom, so a slow reaction with the film could end lower. A charge has values only if r²SCAN leaves no loose electron, hole or spin in the film in at least half of the cells, though the film's own bonds may take up or give a pair of electrons. A level under 0 or over the gap lies in a band. Two of the film's atoms count as bonded up to 0.33 Å over their covalent radii's sum, unless both are Si, Ge, B or P and they share two or more N, O or C neighbours. A bond is listed as broken or made only if their distance also changes by over 0.5 Å, and a metal's contacts with metals, Si or Ge aren't listed.", "stablest_charge_at_mid-gap": {"r²SCAN": "0", "r²SCAN+rVV10": "0", "PBEsol": "0", "HSE06": "0", "DD-PBE0": "0"}, "its_mean_energy_of_solution_eV": {"from_its_crystal": {"r²SCAN": 4.54, "r²SCAN+rVV10": 4.66, "PBEsol": 4.56}, "from_the_free_atom": {"r²SCAN": -3.54, "r²SCAN+rVV10": -3.91, "PBEsol": -4.9, "HSE06": -2.94, "DD-PBE0": -2.19}}, "references'_moments_μB": {"the_free_atom": 4.0}, "mean_charge_levels_over_the_valence_edge_eV": {"r²SCAN": {"+2/+1": 1.04, "+1/0": 1.76, "0/−1": 4.95}, "r²SCAN+rVV10": {"+2/+1": 1.09, "+1/0": 1.74, "0/−1": 4.95}, "PBEsol": {"+2/+1": 0.95, "+1/0": 1.22, "0/−1": 4.67}, "HSE06": {"+2/+1": 1.6, "+1/0": 2.47, "0/−1": 5.69}, "DD-PBE0": {"+2/+1": 3.15, "+1/0": 4.27, "0/−1": 7.45}}, "methods_agree_on": {"the_stablest_charge": true, "the_sign_from_its_crystal": true, "the_sign_from_the_free_atom": true}, "by_charge": {"−1": {"mean_from_its_crystal_eV": {"r²SCAN": 6.31, "r²SCAN+rVV10": 6.49, "PBEsol": 6.39}, "mean_from_the_free_atom_eV": {"r²SCAN": -1.77, "r²SCAN+rVV10": -2.07, "PBEsol": -3.07, "HSE06": -0.87, "DD-PBE0": 0.2}, "r²SCAN_lowest_sites": {"cell 1": {"from_its_crystal_eV": 6.22, "charge_correction_in_that_eV": 0.51, "film's_bonds_changed": {"broken": {"Si–C": 1, "C–H": 1}}, "neighbours_Å": "H 1.61, C 2.07, C 2.15, Si 2.20", "guest's_Bader_charge_e": -0.23, "cell's_moment_μB": 1.0, "guest's_Hirshfeld_moment_μB": 0.79, "highest_filled_level": {"over_the_film's_valence_edge_eV": 4.82, "share_on_the_guest": 0.47}, "lowest_empty_level": {"over_the_film's_valence_edge_eV": 6.47, "share_on_the_guest": 0.57}, "atoms_within_3.6_Å_of_the_guest_xyz": "H 0.64 -1.26 -0.77; C -1.41 -1.31 0.78; C 0.64 2.05 0.19; Si -1.12 0.31 -1.86; H -2.01 -0.69 1.47; H 1.70 1.99 -0.07; H -0.94 -2.10 1.38; H -2.10 -1.79 0.09; H 0.18 2.76 -0.51; H 2.97 -0.47 0.50; Si 0.48 2.62 1.89; O -0.72 1.68 -2.77; O -1.04 -0.88 -3.03; O -2.80 0.49 -1.74; O -0.94 2.10 2.54"}, "cell 2": {"from_its_crystal_eV": 6.32, "charge_correction_in_that_eV": 0.51, "film's_bonds_changed": {"broken": {"Si–C": 1, "C–H": 3}, "made": {"C–C": 1}}, "neighbours_Å": "H 1.58, H 1.61, H 1.64, C 2.19, C 2.19, Si 2.35, O 2.46", "guest's_Bader_charge_e": 0.35, "cell's_moment_μB": 1.0, "guest's_Hirshfeld_moment_μB": 0.62, "highest_filled_level": {"over_the_film's_valence_edge_eV": 4.81, "share_on_the_guest": 0.35}, "lowest_empty_level": {"over_the_film's_valence_edge_eV": 6.09, "share_on_the_guest": 0.44}, "atoms_within_3.6_Å_of_the_guest_xyz": "H -1.53 0.25 -0.28; H -0.27 0.87 -1.33; H -0.90 -0.13 1.36; C -0.37 -2.14 -0.25; C 0.51 -1.69 -1.30; Si 0.23 2.21 0.77; O 2.23 -0.86 0.58; H 0.04 -2.73 0.56; H 0.16 -1.63 -2.32; H -1.38 -2.43 -0.51; Si 2.27 -1.63 -0.90; H -2.28 -0.26 -2.20; O 1.27 3.04 -0.28; O 0.98 2.44 2.27; H -0.20 -0.29 3.50"}, "cell 3": {"from_its_crystal_eV": 6.41, "charge_correction_in_that_eV": 0.5, "film's_bonds_changed": {"broken": {"Si–C": 1, "C–H": 4}, "made": {"C–C": 1, "C–H": 1}}, "neighbours_Å": "H 1.60, H 1.64, H 1.64, C 2.16, C 2.26, Si 2.30, O 2.45", "guest's_Bader_charge_e": 0.03, "cell's_moment_μB": 1.0, "guest's_Hirshfeld_moment_μB": 0.56, "highest_filled_level": {"over_the_film's_valence_edge_eV": 5.55, "share_on_the_guest": 0.31}, "lowest_empty_level": {"over_the_film's_valence_edge_eV": 6.72, "share_on_the_guest": 0.34}, "atoms_within_3.6_Å_of_the_guest_xyz": "H 0.68 1.01 -1.03; H 1.23 -0.58 0.92; H -0.74 1.03 1.04; C -0.76 -0.93 -1.80; C 0.08 -1.93 -1.17; Si 1.15 1.75 0.95; O -1.40 -1.76 0.97; H -1.84 -1.02 -1.71; H -0.44 -0.52 -2.75; H 1.01 -2.17 -1.65; Si -0.67 -2.97 0.10; O 1.24 1.73 2.64; O 0.49 3.29 0.71; Si -1.93 -1.45 2.47; O 2.78 2.02 0.58; H -2.80 0.82 2.06"}}}, "0": {"mean_from_its_crystal_eV": {"r²SCAN": 4.54, "r²SCAN+rVV10": 4.66, "PBEsol": 4.56}, "mean_from_the_free_atom_eV": {"r²SCAN": -3.54, "r²SCAN+rVV10": -3.91, "PBEsol": -4.9, "HSE06": -2.94, "DD-PBE0": -2.19}, "r²SCAN_lowest_sites": {"cell 1": {"from_its_crystal_eV": 4.51, "film's_bonds_changed": {"broken": {"Si–C": 1, "C–H": 1}}, "neighbours_Å": "H 1.59, C 1.99, C 2.01, Si 2.25", "guest's_Bader_charge_e": -0.01, "cell's_moment_μB": 0, "highest_filled_level": {"over_the_film's_valence_edge_eV": 2.24, "share_on_the_guest": 0.66}, "lowest_empty_level": {"over_the_film's_valence_edge_eV": 4.7, "share_on_the_guest": 0.38}, "atoms_within_3.6_Å_of_the_guest_xyz": "H 0.84 -0.77 -1.11; C -1.43 -1.08 0.86; C 0.38 1.96 0.19; Si -1.23 0.27 -1.87; H -0.87 -2.02 0.63; H 1.43 1.89 -0.16; H -1.45 -0.95 1.94; H -0.13 2.68 -0.46; H -2.44 -1.15 0.46; H 2.91 -0.59 0.60; Si 0.38 2.53 1.96; O -0.77 1.62 -2.71; O -1.10 -0.97 -2.95; O -2.86 0.42 -1.65; O -0.99 1.98 2.64"}, "cell 2": {"from_its_crystal_eV": 4.75, "film's_bonds_changed": {"broken": {"Si–C": 1, "C–H": 3}, "made": {"C–C": 1}}, "neighbours_Å": "H 1.57, H 1.58, H 1.58, C 2.20, C 2.25, O 2.31, Si 2.38, O 2.59", "guest's_Bader_charge_e": 0.42, "cell's_moment_μB": 0, "highest_filled_level": {"over_the_film's_valence_edge_eV": 2.06, "share_on_the_guest": 0.64}, "lowest_empty_level": {"over_the_film's_valence_edge_eV": 5.28, "share_on_the_guest": 0.36}, "atoms_within_3.6_Å_of_the_guest_xyz": "H -1.54 0.31 0.08; H -0.72 -0.31 1.37; H -0.93 0.60 -1.13; C -0.70 -2.07 -0.26; C 0.34 -1.86 -1.21; O 1.91 -1.06 0.75; Si 0.02 2.11 1.11; O 1.74 1.14 -1.54; H -0.50 -2.61 0.65; H -1.72 -2.16 -0.60; H 0.08 -1.76 -2.26; Si 2.06 -1.97 -0.66; O 1.02 3.05 0.16; Si 1.28 2.72 -1.39; H -2.79 -0.37 -1.94; Si 2.99 -0.23 1.68; O 0.63 2.17 2.65; O -1.32 3.09 1.18"}, "cell 3": {"from_its_crystal_eV": 4.37, "film's_bonds_changed": {"broken": {"Si–C": 1, "C–H": 4}, "made": {"C–C": 1, "C–H": 1}}, "neighbours_Å": "H 1.57, H 1.60, H 1.64, C 2.17, C 2.26, O 2.33, Si 2.34", "guest's_Bader_charge_e": 0.2, "cell's_moment_μB": 0, "highest_filled_level": {"over_the_film's_valence_edge_eV": 2.45, "share_on_the_guest": 0.6}, "lowest_empty_level": {"over_the_film's_valence_edge_eV": 4.88, "share_on_the_guest": 0.33}, "atoms_within_3.6_Å_of_the_guest_xyz": "H 1.22 -0.59 0.79; H 0.85 0.96 -0.95; H -0.58 0.94 1.22; C -0.34 -0.97 -1.91; C 0.25 -1.96 -1.10; O -1.40 -1.66 0.86; Si 1.17 1.83 0.88; H -1.43 -0.89 -1.99; H 0.20 -0.57 -2.76; H 1.28 -2.21 -1.31; Si -0.71 -2.96 0.09; O 0.41 3.27 0.57; O 1.28 1.77 2.53; Si -1.96 -1.40 2.39; O 2.77 2.03 0.45"}}}, "+1": {"mean_from_its_crystal_eV": {"r²SCAN": 5.96, "r²SCAN+rVV10": 6.03, "PBEsol": 6.19}, "mean_from_the_free_atom_eV": {"r²SCAN": -2.12, "r²SCAN+rVV10": -2.53, "PBEsol": -3.27, "HSE06": -1.78, "DD-PBE0": -1.4}, "r²SCAN_lowest_sites": {"cell 1": {"from_its_crystal_eV": 5.94, "charge_correction_in_that_eV": 0.45, "film's_bonds_changed": {"broken": {"C–H": 2}}, "neighbours_Å": "H 1.57, H 1.58, C 1.81, O 2.27, O 2.30", "guest's_Bader_charge_e": 0.98, "cell's_moment_μB": 1.0, "guest's_Hirshfeld_moment_μB": 0.86, "highest_filled_level": {"over_the_film's_valence_edge_eV": 0.51, "share_on_the_guest": 0.69}, "lowest_empty_level": {"over_the_film's_valence_edge_eV": 2.22, "share_on_the_guest": 0.61}, "atoms_within_3.6_Å_of_the_guest_xyz": "H 1.11 0.24 1.08; H 1.08 -0.49 -1.05; C 0.39 1.68 -0.56; O -1.28 -1.80 -0.54; O -1.39 -0.79 1.66; H -0.48 2.10 -1.09; Si -2.29 -1.86 0.79; O -1.05 1.60 2.55; H 2.99 -0.83 1.32; Si 1.97 2.68 -0.58; Si -1.57 0.14 3.04; O -2.60 2.35 0.57; H -0.22 -1.14 -3.41"}, "cell 2": {"from_its_crystal_eV": 6.18, "charge_correction_in_that_eV": 0.42, "film's_bonds_changed": {"broken": {"Si–C": 1, "C–H": 1}}, "neighbours_Å": "H 1.59, C 1.82, O 2.32, Si 2.34, O 2.42, O 2.44", "guest's_Bader_charge_e": 0.42, "cell's_moment_μB": 1.0, "guest's_Hirshfeld_moment_μB": 0.91, "highest_filled_level": {"over_the_film's_valence_edge_eV": 0.22, "share_on_the_guest": 0.71}, "lowest_empty_level": {"over_the_film's_valence_edge_eV": 1.55, "share_on_the_guest": 0.68}, "atoms_within_3.6_Å_of_the_guest_xyz": "H 0.72 0.76 -1.20; C 0.71 1.16 1.21; O -1.92 -0.06 -1.30; Si 1.90 -1.30 0.45; O -0.37 -1.98 -1.33; O -1.08 -1.32 1.75; H 0.32 1.17 2.24; H 1.52 1.87 1.04; Si -1.97 -1.71 -1.49; O 1.37 -2.28 1.69; O 2.14 -2.19 -0.90; Si -2.67 -1.59 1.30; Si 0.06 -2.20 2.65; O 3.36 -0.68 0.72; Si 0.97 -2.84 -1.80; O -2.66 -2.29 -0.16"}, "cell 3": {"from_its_crystal_eV": 5.78, "charge_correction_in_that_eV": 0.47, "film's_bonds_changed": {"broken": {"Si–C": 1, "C–H": 4}, "made": {"C–C": 1, "C–H": 1}}, "neighbours_Å": "H 1.58, H 1.59, H 1.64, C 2.20, O 2.21, C 2.22", "guest's_Bader_charge_e": 0.59, "cell's_moment_μB": 1.0, "guest's_Hirshfeld_moment_μB": 0.92, "highest_filled_level": {"over_the_film's_valence_edge_eV": -0.91, "share_on_the_guest": 0.36}, "lowest_empty_level": {"over_the_film's_valence_edge_eV": 1.21, "share_on_the_guest": 0.67}, "atoms_within_3.6_Å_of_the_guest_xyz": "H 1.56 0.02 -0.26; H 0.51 1.10 -1.03; H -0.39 0.92 1.30; C -0.55 -0.94 -1.91; O -1.41 -1.45 0.89; C 0.08 -1.92 -1.12; Si 1.08 2.02 0.99; H -1.63 -0.84 -1.92; H 1.08 -2.20 -1.41; H -0.04 -0.54 -2.78; Si -0.88 -2.89 0.13; O 0.18 3.32 0.62; Si -2.05 -1.19 2.42; O 1.15 1.90 2.62; O 2.62 2.18 0.48"}}}, "+2": {"mean_from_its_crystal_eV": {"r²SCAN": 8.11, "r²SCAN+rVV10": 8.06, "PBEsol": 8.08}, "mean_from_the_free_atom_eV": {"r²SCAN": 0.02, "r²SCAN+rVV10": -0.51, "PBEsol": -1.38, "HSE06": 0.24, "DD-PBE0": 0.52}, "r²SCAN_lowest_sites": {"cell 1": {"from_its_crystal_eV": 7.94, "charge_correction_in_that_eV": 1.81, "film's_bonds_changed": {"broken": {"Si–C": 1, "C–H": 2}}, "neighbours_Å": "H 1.59, H 1.60, C 1.68, O 2.16, O 2.17, O 2.53", "guest's_Bader_charge_e": 0.94, "cell's_moment_μB": 0, "lowest_empty_level": {"over_the_film's_valence_edge_eV": 1.37, "share_on_the_guest": 0.33}, "atoms_within_3.6_Å_of_the_guest_xyz": "H 0.80 0.63 -1.23; H 0.93 0.13 1.29; C 0.64 -1.53 -0.31; O -1.67 -0.19 1.37; O -1.88 -0.14 -1.09; Si 2.44 0.59 0.25; O -0.72 2.38 0.44; H 1.07 -2.51 -0.49; Si -2.88 -0.42 0.23; O -0.14 1.40 2.78; Si -1.25 0.23 2.96; O 2.46 2.19 0.06; O 3.18 -0.29 -0.86; O 3.03 0.16 1.69; Si -0.31 2.83 2.01; Si -2.09 -0.27 -2.77; O -0.68 -0.65 -3.42"}, "cell 2": {"from_its_crystal_eV": 8.32, "charge_correction_in_that_eV": 1.73, "film's_bonds_changed": {"broken": {"Si–C": 1, "C–H": 2}, "made": {"Si–O": 1}}, "neighbours_Å": "H 1.57, H 1.58, C 1.68, O 2.37, O 2.43, O 2.53", "guest's_Bader_charge_e": 1.0, "cell's_moment_μB": 0, "highest_filled_level": {"over_the_film's_valence_edge_eV": -0.75, "share_on_the_guest": 0.69}, "lowest_empty_level": {"over_the_film's_valence_edge_eV": 2.35, "share_on_the_guest": 0.39}, "atoms_within_3.6_Å_of_the_guest_xyz": "H 1.07 0.19 -1.14; H -0.36 -1.31 -0.81; C -1.06 0.84 -1.00; O 1.69 -1.44 0.82; O 0.43 1.83 1.55; O -1.19 -0.06 2.23; H -1.69 1.33 -1.74; Si -0.95 1.55 2.36; Si 1.20 -3.03 0.66; O -0.17 -3.10 1.51; O 2.46 0.53 2.41; Si 1.98 2.02 2.14; Si 3.01 -0.83 1.71"}, "cell 3": {"from_its_crystal_eV": 8.06, "charge_correction_in_that_eV": 1.83, "film's_bonds_changed": {"broken": {"C–H": 3}}, "neighbours_Å": "H 1.58, H 1.63, H 1.63, C 1.69, O 2.16, O 2.31, O 2.55", "guest's_Bader_charge_e": 1.2, "cell's_moment_μB": 0, "lowest_empty_level": {"over_the_film's_valence_edge_eV": 1.24, "share_on_the_guest": 0.35}, "atoms_within_3.6_Å_of_the_guest_xyz": "H -0.97 -0.80 -0.97; H -1.25 0.89 -0.54; H -0.67 1.48 0.18; C -0.92 -0.57 1.29; O 1.43 -1.61 0.14; O 2.19 0.69 0.26; O 0.97 1.63 -1.70; Si 2.79 -0.80 0.77; Si 2.46 1.77 -1.01; H 0.25 2.83 1.57; H 0.55 1.62 2.84; Si 0.88 -3.19 0.37; O -0.25 -3.42 -0.75; C -0.03 2.51 2.57"}}}}, "run_times": ["the guest's starting places, by geometry alone, 3 runs: 15 to 18 s each on 4 vCPUs (AMD EPYC 9755).", "relaxations with a learned potential, and not DFT, 24 runs (126 atoms): 6 to 29 s each on one shared H100.", "relaxations at each charge, in r²SCAN at the searches' cutoff, in our DFT code, 3 runs (126 atoms): 254 to 272 s each on one H100.", "single points in r²SCAN, then r²SCAN+rVV10, then PBEsol, with the search for lower states, in our DFT code, 15 runs (125 to 126 atoms): 50 to 451 s each on 8 vCPUs (AMD EPYC, AMD EPYC 9755, Intel Xeon).", "single points in HSE06, then DD-PBE0, with the search for lower states, in our DFT code, 3 runs (125 atoms): 14 to 23 s each on one H200.", "single points in HSE06, then DD-PBE0, with the search for lower states, in our DFT code, 12 runs (126 atoms): 28 to 63 s each on one H100.", "relaxations of the film with the guest taken out, in r²SCAN at the searches' cutoff, in our DFT code, 3 runs (125 atoms): 812 to 1,006 s each on 4 vCPUs (AMD EPYC 9755).", "single points in r²SCAN, with the search for lower states, in our DFT code, 3 runs (125 atoms): 100 to 247 s each on 8 vCPUs (AMD EPYC 9755).", "relaxations at each charge, in r²SCAN at the searches' cutoff, in our DFT code, 2 runs (126 atoms): 1,162 to 1,552 s each on 4 vCPUs (AMD EPYC 9755).", "the free atom in r²SCAN, in our DFT code (1 atoms): 30 s on 8 vCPUs (AMD EPYC).", "the free atom in r²SCAN+rVV10, in our DFT code (1 atoms): 38 s on 8 vCPUs (AMD EPYC).", "the free atom in PBEsol, in our DFT code (1 atoms): 22 s on 8 vCPUs (AMD EPYC).", "the free atom in HSE06, in our DFT code (1 atoms): 49 s on 8 vCPUs (AMD EPYC).", "the free atom in DD-PBE0, in our DFT code (1 atoms): 127 s on 8 vCPUs (AMD EPYC 9755).", "the guest's own crystal, relaxed in r²SCAN, in our DFT code (2 atoms): 19 s on 8 vCPUs (AMD EPYC).", "the guest's own crystal, relaxed in r²SCAN+rVV10, in our DFT code (2 atoms): 22 s on 8 vCPUs (AMD EPYC).", "the guest's own crystal, relaxed in PBEsol, in our DFT code (2 atoms): 13 s on 8 vCPUs (AMD EPYC)."]}